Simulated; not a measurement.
{"material": "amorphous SiO₂/largely crystalline HfO₂ with an oxide layer of 75% Gd and 25% Zr", "family": "dipole layers between amorphous silica and largely crystalline hafnia", "design": {"dopant": "Zr", "codopant": "Gd", "share": 75}, "added_cations_1e14_per_cm2": {"Gd": 5.44, "Zr": 1.81}, "method": "Learned potentials made this structure. NEP89 quenched the two films, and PET-MAD relaxed them, and then, with every mass set to 25 u, melted the middle of the stack at 5000 K, held it at 3200 K for 4.5 ps, cooled it to 1400 K in 9 ps and then to 100 K, and relaxed it. r²SCAN in VASP at 420 eV (PAW, Γ point, dipole correction) then relaxed it for up to 12 steps, towards 0.12 eV/Å. Atoms tagged 0 stayed where the potentials put them, and those tagged 2 moved as one body. A threshold shift is the vacuum step of a blank, which is the same stack with a layer of HfO₂, less this stack's. The learned potential is poor for open 4f shells, so it melted Y in place of Gd, and only the DFT relaxation tells the two apart. There Gd is trivalent, with its 4f electrons held in the core, so their levels are left out of the gap. Our DFT code has no PAW file of Eu, Gd or Yb with 4f in the core, so VASP calculated these cells. The undoped ones are our DFT code's.", "check_against_measurements": "This method missed its check: for six elements, differences between mean shifts were 0.32 V off, where 0.25 was allowed and predicting no change gives 0.44. That supports a large change's direction, and not its size. The other quantities are unchecked. Measured with Gd alone, in other stacks: about −0.35 V from a cap of unknown dose, though +0.11 V without the gate's silicon overlayer (Caraveo-Frescas et al., Applied Physics Letters, 2012). No measured shift was compared for Zr.", "limits": "There is no silicon channel, gate metal or fixed charge, and the layer was put at the interface by hand. The potentials have no explicit long-range electrostatics. PET-MAD's energies favour large dipoles more than r²SCAN's do, so it probably exaggerates differences between layers. The slab's free faces can set its gap. The melt's height is fixed by an assumed volume for each oxide, which the added thickness mostly repeats.", "note": "This is one small glass. Its step scatters from glass to glass by 0.6 to 1.2 V, depending on the layer, so only the mean of many is a prediction. A state's shares are of its weight inside VASP's PAW spheres, and another division would give other shares.", "zero_of_the_shifts": "The blank only adds HfO₂ to HfO₂, which should shift nothing, yet its vacuum step lies 0.26 ± 0.05 V from that of the stack with no layer, for an unknown cause. So the zero of these shifts is unsure by about that much, and those from the blank were mostly more negative than the measured ones. This layer's mean shift is negative from the blank and positive from the stack with no layer, so the calculation doesn't show which way it moves a threshold.", "threshold_shift_of_all_cells_V": {"mean": -0.244, "standard_error": 0.07, "cells": 128, "mean_from_the_stack_with_no_layer": 0.021}, "r2SCAN": {"vacuum_step_hafnia_less_silica_eV": -1.246, "slab_gap_eV": 4.48, "highest_filled_state_shares": {"O": 0.94, "Si": 0.0, "Hf": 0.06, "Gd": 0.0, "Zr": 0.0}, "lowest_empty_state_shares": {"O": 0.16, "Si": 0.01, "Hf": 0.79, "Gd": 0.04, "Zr": 0.0}, "threshold_shift_V": 0.28, "largest_force_left_eV_per_angstrom": 0.214, "dopants": {"Gd": {"effective_coordination_number": 5.71, "oxygen_bond_angstrom": 2.296, "share_of_its_oxygens_on_Si": 0.39, "share_of_its_oxygens_on_Hf": 0.64}, "Zr": {"effective_coordination_number": 4.66, "oxygen_bond_angstrom": 2.049, "share_of_its_oxygens_on_Si": 0.67, "share_of_its_oxygens_on_Hf": 0.11}}, "Si_O_Si_bridges": 38, "oxygens_on_one_Si": 20, "O_O_bonds": 0}, "HSE06_on_that_structure": {"slab_gap_eV": 5.542}, "structure_from_the_learned_potentials": {"cell_angstrom": [10.5, 10.5, 29.0], "elements": "O Si Si Si O O O Si O O O O O O O Si O O Si Si O O Si O O Si O O Si O Si O Si O Si O O O Si O O O O O Si Si O O O Si O O O O Si O O Si O O O O O Si O Si O Si Si Si O O O O Hf O O O Hf Hf O Hf O Hf Hf O O Hf O O O O Hf O O O O Hf Hf O O O Hf O O Hf O O O O Hf O Hf Hf O O Hf Hf Hf O O O O O O O O O Hf O O Hf Hf Hf Hf O O O O Hf O O O O Gd Zr O Gd O O O Gd Gd Gd O Zr O O O O O O O Gd O", "tags": "000101011001010100111011011100010111100000010000100101010111101011000101121212111112222212121112122222221121222112121211212212111121221211222111111111111111111111111", "positions_angstrom": [[7.743, 0.365, 5.455], [9.655, 6.299, 8.074], [7.18, 1.645, 6.33], [9.633, 5.864, 11.126], [1.966, 5.513, 5.657], [2.635, 3.964, 9.577], [10.245, 7.582, 7.289], [2.426, 9.481, 10.231], [1.702, 0.332, 10.768], [6.762, 8.245, 5.26], [7.498, 1.3, 7.908], [9.629, 0.572, 10.122], [8.402, 5.485, 7.423], [3.085, 1.226, 14.17], [0.429, 5.288, 7.995], [3.985, 8.808, 16.716], [3.124, 0.401, 6.681], [3.268, 7.054, 7.419], [2.473, 7.533, 12.404], [1.588, 3.943, 10.835], [5.617, 7.648, 11.704], [9.973, 4.476, 5.703], [4.861, 6.271, 11.162], [3.347, 6.318, 11.804], [5.882, 6.712, 7.248], [6.473, 2.98, 15.147], [8.816, 9.817, 12.252], [7.269, 10.047, 10.002], [1.796, 0.036, 7.551], [5.55, 1.588, 6.131], [4.544, 6.226, 8.006], [1.701, 8.296, 11.142], [3.195, 3.532, 8.098], [9.26, 6.481, 9.65], [1.572, 0.772, 14.735], [1.793, 0.415, 16.297], [9.009, 5.127, 17.75], [1.057, 1.199, 8.446], [6.973, 10.341, 8.457], [4.412, 6.795, 5.121], [4.245, 4.676, 7.624], [9.366, 8.758, 5.269], [4.045, 2.17, 8.206], [5.607, 4.942, 11.558], [7.913, 9.271, 5.85], [8.308, 4.665, 6.026], [7.144, 5.593, 5.222], [2.264, 9.379, 8.597], [2.35, 3.707, 12.218], [2.872, 6.86, 5.842], [5.365, 10.351, 8.099], [4.709, 6.469, 9.568], [7.734, 9.245, 7.498], [4.006, 9.481, 10.624], [6.051, 6.814, 5.636], [0.532, 2.726, 10.558], [7.751, 3.126, 6.0], [8.316, 0.282, 11.05], [7.717, 3.694, 14.371], [0.912, 10.052, 13.95], [8.612, 4.856, 11.93], [1.903, 3.441, 7.086], [0.63, 5.265, 10.982], [0.908, 4.65, 6.563], [9.49, 7.023, 12.274], [4.772, 9.006, 11.99], [0.64, 10.018, 6.58], [0.274, 8.526, 6.089], [4.538, 0.976, 7.248], [0.58, 1.234, 9.99], [1.712, 7.989, 5.451], [7.613, 1.618, 11.557], [8.729, 0.589, 20.012], [2.189, 5.779, 22.058], [9.973, 2.317, 19.72], [10.162, 2.284, 21.851], [8.879, 7.442, 19.35], [2.19, 9.28, 22.061], [4.856, 2.429, 19.82], [4.887, 5.8, 19.704], [3.343, 1.831, 18.668], [9.981, 5.711, 19.551], [0.945, 9.198, 18.376], [3.656, 9.278, 23.458], [6.32, 0.536, 22.356], [7.435, 2.287, 22.059], [4.908, 5.785, 21.874], [6.32, 7.534, 22.356], [1.382, 7.21, 13.535], [4.951, 0.532, 23.831], [7.024, 6.327, 15.431], [7.766, 4.036, 23.875], [9.872, 9.229, 19.641], [3.591, 9.474, 18.226], [0.806, 4.026, 20.107], [7.433, 9.285, 22.061], [2.613, 7.927, 16.541], [3.656, 2.278, 23.458], [8.912, 2.284, 23.439], [10.205, 7.534, 23.806], [7.764, 0.537, 23.874], [10.161, 5.783, 21.851], [3.654, 5.779, 23.456], [4.907, 9.284, 21.875], [0.792, 7.475, 20.218], [1.866, 0.561, 18.229], [2.508, 7.528, 23.874], [8.807, 9.633, 17.898], [2.508, 4.029, 23.874], [4.951, 7.53, 23.831], [1.076, 0.529, 22.339], [6.032, 3.891, 16.402], [2.128, 7.575, 18.633], [1.076, 4.029, 22.336], [3.64, 7.5, 19.923], [2.507, 0.528, 23.879], [7.438, 4.002, 18.449], [8.912, 5.783, 23.438], [5.032, 0.662, 14.347], [6.355, 5.785, 18.201], [10.206, 4.03, 23.807], [8.774, 3.996, 19.993], [10.203, 0.534, 23.806], [4.951, 4.032, 23.832], [6.132, 7.513, 20.251], [4.908, 2.286, 21.875], [5.844, 0.511, 20.214], [4.419, 9.94, 15.704], [5.046, 9.102, 19.774], [3.746, 5.725, 17.91], [2.19, 2.278, 22.06], [7.459, 0.593, 18.488], [1.075, 7.53, 22.336], [8.911, 9.283, 23.439], [5.163, 5.779, 16.288], [7.434, 5.784, 22.059], [0.722, 2.282, 18.053], [6.176, 4.096, 20.19], [7.766, 7.533, 23.873], [6.32, 4.035, 22.357], [10.161, 9.284, 21.851], [3.718, 4.122, 19.958], [0.837, 0.606, 20.113], [8.678, 2.311, 17.894], [6.98, 3.476, 12.191], [10.119, 8.716, 13.254], [5.216, 7.763, 16.767], [2.902, 3.48, 14.166], [1.752, 4.09, 16.148], [9.229, 7.833, 14.772], [6.602, 1.391, 15.485], [7.602, 7.685, 17.48], [1.567, 6.216, 15.56], [2.256, 3.991, 18.363], [1.016, 5.992, 18.079], [8.56, 5.988, 14.109], [5.569, 10.184, 12.743], [3.553, 8.602, 13.019], [5.248, 2.828, 13.996], [6.34, 9.41, 18.277], [10.086, 5.186, 14.964], [3.701, 5.486, 14.985], [0.734, 2.153, 14.615], [10.179, 3.287, 16.135], [6.224, 2.267, 18.393]]}, "structure_after_r2SCAN": {"cell_angstrom": [10.5, 10.5, 29.0], "elements": "O Si Si Si O O O Si O O O O O O O Si O O Si Si O O Si O O Si O O Si O Si O Si O Si O O O Si O O O O O Si Si O O O Si O O O O Si O O Si O O O O O Si O Si O Si Si Si O O O O Hf O O O Hf Hf O Hf O Hf Hf O O Hf O O O O Hf O O O O Hf Hf O O O Hf O O Hf O O O O Hf O Hf Hf O O Hf Hf Hf O O O O O O O O O Hf O O Hf Hf Hf Hf O O O O Hf O O O O Gd Zr O Gd O O O Gd Gd Gd O Zr O O O O O O O Gd O", "tags": "000101011001010100111011011100010111100000010000100101010111101011000101121212111112222212121112122222221121222112121211212212111121221211222111111111111111111111111", "positions_angstrom": [[7.743, 0.365, 5.455], [9.655, 6.299, 8.074], [7.18, 1.645, 6.33], [9.758, 6.021, 11.064], [1.966, 5.513, 5.657], [2.658, 3.98, 9.556], [10.245, 7.582, 7.289], [2.54, 9.551, 10.202], [1.886, 0.448, 10.73], [6.762, 8.245, 5.26], [7.498, 1.3, 7.908], [9.754, 0.511, 10.212], [8.402, 5.485, 7.423], [3.531, 1.213, 13.8], [0.429, 5.288, 7.995], [4.413, 8.913, 16.417], [3.124, 0.401, 6.681], [3.268, 7.054, 7.419], [2.606, 7.643, 12.357], [1.596, 3.997, 10.782], [5.742, 7.612, 11.598], [9.973, 4.476, 5.703], [4.908, 6.26, 11.137], [3.419, 6.364, 11.809], [5.882, 6.712, 7.248], [6.887, 3.006, 15.0], [8.872, 9.826, 12.339], [7.355, 10.048, 9.99], [1.796, 0.036, 7.551], [5.55, 1.588, 6.131], [4.544, 6.226, 8.006], [1.822, 8.382, 11.107], [3.195, 3.532, 8.098], [9.26, 6.582, 9.624], [2.025, 0.798, 14.412], [2.291, 0.522, 15.985], [9.307, 5.462, 17.469], [1.057, 1.199, 8.446], [6.973, 10.341, 8.457], [4.412, 6.795, 5.121], [4.245, 4.676, 7.624], [9.366, 8.758, 5.269], [4.045, 2.17, 8.206], [5.618, 4.902, 11.515], [7.913, 9.271, 5.85], [8.308, 4.665, 6.026], [7.144, 5.593, 5.222], [2.264, 9.379, 8.597], [2.355, 3.823, 12.156], [2.872, 6.86, 5.842], [5.365, 10.351, 8.099], [4.7, 6.459, 9.557], [7.734, 9.245, 7.498], [4.137, 9.504, 10.528], [6.051, 6.814, 5.636], [0.539, 2.772, 10.528], [7.751, 3.126, 6.0], [8.4, 0.236, 11.079], [8.156, 3.7, 14.237], [1.208, 10.1, 13.739], [8.756, 5.018, 11.89], [1.903, 3.441, 7.086], [0.703, 5.362, 10.853], [0.908, 4.65, 6.563], [9.686, 7.156, 12.231], [4.951, 9.005, 11.86], [0.64, 10.018, 6.58], [0.274, 8.526, 6.089], [4.538, 0.976, 7.248], [0.657, 1.257, 10.009], [1.712, 7.989, 5.451], [7.709, 1.592, 11.563], [9.161, 0.74, 19.601], [2.632, 5.901, 21.686], [10.394, 2.447, 19.375], [10.605, 2.406, 21.48], [9.355, 7.645, 19.02], [2.632, 9.402, 21.689], [5.326, 2.527, 19.47], [5.312, 5.932, 19.382], [3.796, 1.918, 18.365], [10.4, 5.889, 19.215], [1.432, 9.308, 18.069], [4.098, 9.4, 23.087], [6.762, 0.658, 21.985], [7.878, 2.409, 21.687], [5.35, 5.907, 21.503], [6.762, 7.655, 21.985], [1.509, 7.35, 13.48], [5.393, 0.654, 23.459], [7.293, 6.305, 15.093], [8.208, 4.158, 23.504], [10.326, 9.407, 19.269], [4.063, 9.591, 17.925], [1.226, 4.148, 19.771], [7.875, 9.407, 21.69], [3.032, 8.061, 16.248], [4.098, 2.4, 23.087], [9.355, 2.406, 23.068], [10.647, 7.656, 23.434], [8.207, 0.658, 23.502], [10.603, 5.905, 21.48], [4.097, 5.901, 23.085], [5.35, 9.406, 21.504], [1.258, 7.573, 19.878], [2.324, 0.656, 17.918], [2.95, 7.65, 23.503], [9.334, 9.826, 17.491], [2.95, 4.151, 23.503], [5.393, 7.652, 23.46], [1.518, 0.651, 21.968], [6.332, 3.976, 16.155], [2.6, 7.669, 18.336], [1.518, 4.151, 21.965], [4.114, 7.643, 19.607], [2.95, 0.65, 23.508], [7.857, 4.17, 18.138], [9.355, 5.905, 23.067], [5.471, 0.724, 14.072], [6.707, 5.886, 17.866], [10.648, 4.152, 23.436], [9.232, 4.137, 19.619], [10.646, 0.655, 23.435], [5.393, 4.154, 23.461], [6.594, 7.617, 19.904], [5.351, 2.408, 21.504], [6.296, 0.625, 19.858], [4.863, 10.063, 15.433], [5.553, 9.216, 19.41], [4.082, 5.914, 17.637], [2.633, 2.399, 21.689], [7.919, 0.716, 18.046], [1.517, 7.652, 21.965], [9.354, 9.405, 23.067], [5.513, 5.897, 16.024], [7.877, 5.906, 21.688], [1.14, 2.33, 17.735], [6.636, 4.217, 19.852], [8.208, 7.655, 23.502], [6.762, 4.156, 21.986], [10.603, 9.405, 21.48], [4.208, 4.221, 19.615], [1.276, 0.724, 19.78], [9.113, 2.512, 17.514], [7.166, 3.539, 12.034], [10.282, 8.799, 13.309], [5.642, 7.867, 16.436], [3.317, 3.54, 13.944], [2.162, 4.088, 15.859], [9.435, 7.878, 14.846], [7.023, 1.421, 15.347], [8.166, 7.763, 17.029], [1.931, 6.257, 15.407], [2.678, 4.063, 18.072], [1.412, 6.116, 17.759], [8.87, 5.953, 13.96], [5.865, 10.144, 12.52], [3.748, 8.668, 12.929], [5.696, 2.856, 13.805], [6.857, 9.519, 17.927], [10.45, 5.226, 14.781], [4.059, 5.579, 14.739], [1.201, 2.18, 14.258], [10.571, 3.234, 15.767], [6.706, 2.393, 18.078]]}, "run_times": ["melt and quench of 2 cells with the learned potential PET-MAD, 64 runs (165 atoms): 2,067 to 12,737 s each on 4 vCPUs (AMD EPYC, Intel Xeon).", "r²SCAN relaxation in VASP, 128 runs (165 atoms): 1,001 to 4,158 s each on 16 vCPUs (AMD EPYC, Intel Xeon).", "HSE06 single point in VASP, 4 runs (165 atoms): 1,374 to 1,859 s each on 16 vCPUs (AMD EPYC, Intel Xeon)."]}